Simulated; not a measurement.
{"formula": "Ba8RhAgAu2", "space_group": "P2/m", "property": "relaxed structure and formation energy", "method": {"name": "r²SCAN", "program": "dft", "known_error": "On alloys and other crystals with few anions or none in our tests, it missed measured formation enthalpies by 0.05 eV per atom and volumes by 1.5% on average. Its competing phases and elements may have used any of our builds. Put on one zero, their energies agreed within 0.13 meV per atom in nine of ten, but about one magnetic run in fifty ended in another state."}, "notes": ["A learned potential took the relaxation's first steps, and DFT finished it. No distortion of lower symmetry was looked for, except any that an order of spins or orbitals brings, so the crystal may be unstable against one.", "The values with spin–orbit coupling rest on a further run, with no atom moved. All the others leave it out.", "The hull is built from a list of measured and predicted phases of these elements, in the same method. Most of those were relaxed by a learned potential and then loosely by DFT, which in a few left the potential's cell as it was.", "In our tests the cohesive energies of 22 transition metals missed by 0.4 eV per atom on average, and a compound carries its elements' errors in proportion.", "The states at the Fermi level are averaged over about 0.1 eV.", "A label such as Ba1 counts that element's sites, in the structure's order.", "The formation energy is relative to bcc Ba, fcc Rh, fcc Ag and fcc Au.", "Our list of phases has no other structure of this formula, so none was compared."], "values": {"formation_energy_eV_per_atom": -0.392, "energy_above_hull_meV_per_atom": 12, "cohesive_energy_eV_per_atom": 3.01, "band_gap_eV": 0.0, "states_at_fermi_level_per_eV_per_atom": 0.63, "unenhanced_sommerfeld_coefficient_mJ_per_K2_per_mol_of_atoms": 1.48, "density_g_per_cm3": 4.95, "volume_Å3_per_atom": 47.62, "magnetic_order": "none", "formation_energy_with_spin_orbit_eV_per_atom": -0.388, "band_gap_with_spin_orbit_eV": 0.0, "states_at_fermi_level_with_spin_orbit_per_eV_per_atom": 0.63, "dimensions_of_bonding": 3, "is_polar": false, "nearest_neighbours_Å": {"Ba–Rh": 3.08, "Ba–Au": 3.26, "Ba–Ag": 3.34}, "neighbours": {"Ba1": "1 Rh at 3.11 Å and 2 Au at 3.33 Å", "Ba2": "2 Au at 3.26 Å and 1 Ag at 3.34 Å", "Ba3": "1 Rh at 3.08 Å, 1 Au at 3.31 Å and 1 Ag at 3.36 Å", "Rh": "6 Ba (4 at 3.08 and 2 at 3.11 Å) [octahedron]", "Ag": "6 Ba (2 at 3.34 and 4 at 3.36 Å) [octahedron, angles 79 to 101°]", "Au": "6 Ba (2 at 3.26, 2 at 3.31 and 2 at 3.33 Å) [octahedron, angles 82 to 94°]"}, "lowest_mixture_of_other_formulas": [{"formula": "Ba6RhAu2", "space_group": "P2_1/c", "share_of_atoms": 0.625, "formation_energy_eV_per_atom": -0.472, "structure_is_from": "OQMD"}, {"formula": "BaAg", "space_group": "Pnma", "share_of_atoms": 0.167, "formation_energy_eV_per_atom": -0.267, "structure_is_from": "the Materials Project"}, {"formula": "Ba3Au", "space_group": "P6_322", "share_of_atoms": 0.111, "formation_energy_eV_per_atom": -0.436, "structure_is_from": "our own calculations"}, {"formula": "Ba6Rh", "space_group": "Pnma", "share_of_atoms": 0.097, "formation_energy_eV_per_atom": -0.163, "structure_is_from": "Alexandria"}], "energy_above_that_mixture_meV_per_atom": 12}, "structure": {"cell": {"a": 7.655, "b": 9.627, "c": 7.755, "beta": 90.29}, "sites": [["Ba", "2m", 0.2716, 0, 0.703], ["Ba", "2n", 0.2922, 0.5, 0.6817], ["Ba", "4o", 0.2078, 0.2307, 0.1838], ["Rh", "1a", 0, 0, 0], ["Ag", "1b", 0, 0.5, 0], ["Au", "2l", 0.5, 0.2442, 0.5]], "relaxed_in": "r²SCAN", "before_relaxation": {"source": "a calculated one from the Alexandria database", "space_group": "P2/m", "cell": {"a": 7.633, "b": 9.649, "c": 7.858, "beta": 90.09}, "sites": [["Ba", "2m", 0.2549, 0, 0.6868], ["Ba", "2n", 0.2736, 0.5, 0.6663], ["Ba", "4o", 0.2245, 0.2315, 0.1698], ["Rh", "1a", 0, 0, 0], ["Ag", "1b", 0, 0.5, 0], ["Au", "2l", 0.5, 0.2446, 0.5]]}}, "notes_on_the_results": {"notes": ["No lower state came from starting with parallel spins."]}, "run_times": {"relaxation_and_ground_state": ["The learned potential PET-MAD, first guess at the structure, which DFT may not use (12 atoms): 13 s on 4 vCPUs (AMD EPYC).", "r²SCAN single point, 2 runs (12 atoms): 21 s (72 k-points, light settings) and 87 s (3×3×3 k-mesh, spin-polarised) on 4 vCPUs (AMD EPYC).", "r²SCAN single point, 2 runs (12 atoms, 72 k-points, spin-polarised, light settings): 17 to 21 s each on 16 vCPUs (AMD EPYC).", "r²SCAN relaxation, 3 runs (12 atoms): from 11 s (72 k-points, 2 steps) to 23 s (72 k-points, 6 steps) on 16 vCPUs (AMD EPYC), summing to 53 s.", "r²SCAN single point with band energies (12 atoms, 90 k-points, bands at 138 k-points): 18 s on 16 vCPUs (AMD EPYC).", "r²SCAN single point with density of states (12 atoms, 32 k-points, 256-point k-mesh for the density of states): 19 s on 16 vCPUs (AMD EPYC).", "r²SCAN+SOC single point with density of states (12 atoms, 32 k-points, 256-point k-mesh for the density of states): 77 s on 16 vCPUs (AMD EPYC).", "Together these used 63 vCPU-minutes."]}}